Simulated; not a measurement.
{"kind": "a ferroelectric domain wall in a random alloy", "material": "Al₀.₂₅₀Ga₀.₇₅₀N", "phase": "wurtzite (P6₃mc), whose non-polar parent has flat hexagonal layers. That phase is assumed, and needn't be the stable one, nor switch in practice", "condition": "on its own relaxed lattice", "wall": "180° wall on (11-20), the armchair inversion boundary", "method": "Plane-wave PAW DFT at 0 K, with no applied field and no zero-point energy, in the DFT code, whose builds are named with the runs below. The main method is r²SCAN+rVV10, on whose forces the structures were relaxed. The periodic cell has 240 sites and two walls, and is 24 Å long. It holds one random arrangement (number 1), with the guests spread evenly over the planes, and its lattice is the single domain's, relaxed in the host's shape. The wall's energy is the mean of four walls, from two cells in which the domains have changed places, so that the alloy's local preference for either domain cancels. One wall was then put at four places, 1.6 Å apart, which climbing elastic bands join, with the wall held flat, so that all the rows of atoms in one plane reverse together. A wall that moves row by row meets lower barriers. The learned potential PET-MAD proposed starts and steps. It relaxed 6 shaken copies of each single domain, 11 of each place of the wall and several starting paths for each band, and DFT tried the lowest. A copy of a single domain in which a row had reversed wasn't counted, though in a rich alloy one can be lower. The values in r²SCAN, PBEsol, LDA and HSE06 are single points on the main method's structures, stretched as each one's lattice of the pure host is, which tend to agree better than separate relaxations would. In a rich alloy the pure host's stretch leaves the other methods under stress. The DFT code's energies are on a shifted 2×2×1 k-mesh, at a cutoff of 540 eV (510 in HSE06). Its search for lower electronic states was on for each of those points, which were closed shells, without spin.", "numerical_checks": "One arrangement in a small cell is only a sample. Along one series of AlScN the wall's energy strayed from a smooth trend by up to about 20%. Barriers hold only for the cell that is named, since in AlN eight lone defects' effects on one changed by 100% of their mean size, on average, in a cell of twice the area.", "series": ["The 180° wall on (11-20), the armchair inversion boundary, in AlN alloyed with Ga, in arrangement 1, changing the share of its Al that is replaced", "The 180° wall on (11-20), the armchair inversion boundary, in AlN with about 75% of its Al replaced, in arrangement 1, changing the guests"], "lab_check": "No measured barrier or binding energy was found, nor any directly measured wall energy, so those are unchecked. The main method met five of six marks on walls' structure and gap, which were set beforehand. At GaN's (10-10) wall one domain's Ga layers lie 7.5 pm along c from the other's N layers, against a measured 8 ± 1 (7% less), and the wall expands by 4.7 pm, against 0 ± 4, which is the miss (1.7% of the planes' spacing; Labat et al., doi:10.1021/acsnano.5b03857). That plane is lower than (11-20), as is seen. The gap there is unchanged within 0.4%, where luminescence suggests a fall of 0.55% (arXiv:1607.04036). That met its mark only barely, so small changes of a gap shouldn't be trusted. In GaN with 31% Sc, the steps between facing columns are 2% larger for the metals, and 15% smaller for N, than those imaged in a film that its authors modelled at that share (arXiv:2312.08645).", "wall_energy_mJ_per_m2": {"r²SCAN+rVV10": 378, "r²SCAN": 360, "PBEsol": 356, "LDA": 381, "HSE06": 354}, "mean_barrier_of_the_three_steps_in_both_directions_mJ_per_m2": {"r²SCAN+rVV10": 340, "r²SCAN": 341, "PBEsol": 317, "LDA": 334, "HSE06": 342}, "agreement": "The methods agree on the sign of the wall's energy, and span 7% of the largest value. The methods agree on the sign of the mean barrier to one step of the wall, and span 7% of the largest value.", "frame": "The wall lies in the xy plane, with the domain A above it and B below, and a step moves it upwards, so that B grows. From the non-polar parent, A's cations are shifted against its anions towards +x, and B's towards −x, and at a 90° wall both towards +z as well. A row is a line of atoms along x.", "steps": [{"band": 1, "cations_in_the_rows_that_reverse": {"Ga": 6, "Al": 2}, "barrier_upwards_and_downwards_eV": {"r²SCAN+rVV10": [2.47, 2.467], "r²SCAN": [2.477, 2.475], "PBEsol": [2.315, 2.313], "LDA": [2.396, 2.393], "HSE06": [2.476, 2.473]}}, {"band": 2, "cations_in_the_rows_that_reverse": {"Ga": 6, "Al": 2}, "barrier_upwards_and_downwards_eV": {"r²SCAN+rVV10": [2.387, 2.361], "r²SCAN": [2.396, 2.37], "PBEsol": [2.24, 2.215], "LDA": [2.325, 2.3], "HSE06": [2.399, 2.375]}}, {"band": 3, "cations_in_the_rows_that_reverse": {"Al": 2, "Ga": 6}, "barrier_upwards_and_downwards_eV": {"r²SCAN+rVV10": [2.297, 2.325], "r²SCAN": [2.303, 2.332], "PBEsol": [2.147, 2.171], "LDA": [2.232, 2.254], "HSE06": [2.305, 2.338]}}], "in_r²SCAN+rVV10": {"lattice_Å": {"a": 3.157, "c": 5.13}, "shift_between_the_domains_as_a_share_of_the_pure_host's": 1.068, "wall's_area_in_the_cell_Å2": 112.2, "pure_host's_wall_energy_mJ_per_m2": 299, "bonds_and_charges": {"about": "An ion's neighbours are the counter-ions within 1.27 times the mean of its three shortest bonds.", "in_a_single_domain": {"Al": {"ions_by_number_of_neighbours": {"4": 30}, "shortest_mean_longest_bond_Å": [1.882, 1.892, 1.909], "least_and_most_Bader_charge": [2.5, 2.5]}, "N": {"least_and_most_Bader_charge": [-2.28, -1.67]}, "Ga": {"ions_by_number_of_neighbours": {"4": 90}, "shortest_mean_longest_bond_Å": [1.932, 1.943, 1.963], "least_and_most_Bader_charge": [1.66, 1.67]}}, "within_2.9_Å_of_the_walls": {"Al": {"ions_by_number_of_neighbours": {"4": 16}, "shortest_mean_longest_bond_Å": [1.858, 1.885, 1.912], "least_and_most_Bader_charge": [2.5, 2.5]}, "N": {"least_and_most_Bader_charge": [-2.11, -1.67]}, "Ga": {"ions_by_number_of_neighbours": {"4": 48}, "shortest_mean_longest_bond_Å": [1.897, 1.938, 1.995], "least_and_most_Bader_charge": [1.66, 1.68]}}}}, "gap_on_the_k-mesh,_which_misses_Γ,_in_a_single_domain_and_with_the_walls_eV": {"r²SCAN+rVV10": [3.66, 3.68], "HSE06": [4.52, 4.54]}, "structure_in_r²SCAN+rVV10": {"about": "The atoms within 2.9 Å of the plane where the domains were joined, in Å.", "cell": [[10.26, 0.0, 0.0], [0.0, 10.937, 0.0], [0.0, 2.735, 23.781]], "atoms": ["Ga -0.284 4.483 -2.388", "Al 2.269 6.284 -2.385", "N 0.371 6.312 -2.436", "N 2.878 4.498 -2.357", "Ga -0.308 9.932 -2.399", "Ga 2.281 0.826 -2.373", "N 0.345 0.810 -2.387", "N 2.924 9.940 -2.399", "Ga 4.826 4.475 -2.382", "Ga 7.418 6.290 -2.388", "N 5.480 6.293 -2.399", "N 8.038 4.457 -2.349", "Ga 4.864 9.941 -2.412", "Al 7.417 0.821 -2.375", "N 5.530 0.819 -2.394", "N 8.002 9.958 -2.432", "Ga -0.262 1.769 -0.835", "Al 2.291 3.558 -0.835", "N 0.389 3.557 -0.846", "N 2.896 1.801 -0.830", "Ga -0.254 7.214 -0.841", "Ga 2.301 8.987 -0.848", "N 0.323 9.024 -0.836", "N 2.850 7.156 -0.832", "Ga 4.876 1.766 -0.846", "Al 7.425 3.538 -0.831", "N 5.522 3.556 -0.844", "N 8.012 1.766 -0.863", "Ga 4.841 7.218 -0.843", "Ga 7.436 8.994 -0.850", "N 5.459 9.012 -0.840", "N 8.027 7.185 -0.801", "Ga 0.405 9.967 0.853", "Ga 2.962 0.818 0.850", "N -0.174 0.848 0.876", "N 2.379 9.945 0.834", "Ga 0.431 4.493 0.853", "Al 2.982 6.262 0.833", "N -0.204 6.292 0.878", "N 2.418 4.490 0.802", "Ga 5.536 9.961 0.849", "Ga 8.105 0.815 0.838", "N 4.933 0.827 0.849", "N 7.514 9.945 0.839", "Ga 5.563 4.500 0.849", "Al 8.148 6.257 0.834", "N 4.885 6.278 0.849", "N 7.557 4.495 0.794", "Al 0.446 7.197 2.382", "Ga 2.993 9.011 2.395", "N -0.173 8.974 2.401", "N 2.338 7.179 2.353", "Al 0.444 1.736 2.401", "Ga 3.008 3.552 2.380", "N -0.176 3.510 2.396", "N 2.339 1.723 2.443", "Ga 5.578 7.192 2.389", "Ga 8.143 9.005 2.393", "N 4.934 9.013 2.410", "N 7.515 7.173 2.347", "Ga 5.557 1.743 2.414", "Ga 8.138 3.563 2.382", "N 4.953 3.579 2.429", "N 7.489 1.740 2.404"]}, "run_times": ["r²SCAN+rVV10 relaxation of the unit cell, with starts or steps proposed by the learned potential PET-MAD, and its Berry phases (4 atoms): 26 s on 8 vCPUs (AMD EPYC).", "r²SCAN+rVV10 relaxations and elastic bands of a clean wall in the DFT code, with starts or steps proposed by the learned potential PET-MAD (60 atoms): 322 s on 8 vCPUs (AMD EPYC).", "r²SCAN+rVV10 single points, with a search for lower electronic states (60 atoms): 61 s on 8 vCPUs (AMD EPYC).", "r²SCAN+rVV10 relaxations of the alloy's two single domains, in the DFT code, with starts or steps proposed by the learned potential PET-MAD (240 atoms): 406 s on 16 vCPUs (AMD EPYC).", "r²SCAN+rVV10 relaxations of the alloy with the wall at one place, in the DFT code, with starts or steps proposed by the learned potential PET-MAD, 5 runs (240 atoms): 351 to 541 s each on 16 vCPUs (AMD EPYC).", "r²SCAN+rVV10 elastic bands of one step of the wall, in the DFT code, with starts or steps proposed by the learned potential PET-MAD, 3 runs (240 atoms): 1,548 to 1,828 s each on 16 vCPUs (AMD EPYC).", "r²SCAN+rVV10 single points, with a search for lower electronic states (240 atoms): 1,012 s on 16 vCPUs (AMD EPYC).", "r²SCAN relaxation of the unit cell, with starts or steps proposed by the learned potential PET-MAD, and its Berry phases (4 atoms): 22 s on 8 vCPUs (AMD EPYC).", "r²SCAN single points, with a search for lower electronic states (240 atoms): 781 s on 16 vCPUs (AMD EPYC).", "PBEsol relaxation of the unit cell, with starts or steps proposed by the learned potential PET-MAD, and its Berry phases (4 atoms): 20 s on 8 vCPUs (AMD EPYC).", "PBEsol single points, with a search for lower electronic states (240 atoms): 553 s on 16 vCPUs (AMD EPYC).", "LDA relaxation of the unit cell, with starts or steps proposed by the learned potential PET-MAD, and its Berry phases (4 atoms): 17 s on 8 vCPUs (AMD EPYC).", "LDA single points, with a search for lower electronic states (240 atoms): 575 s on 16 vCPUs (AMD EPYC).", "HSE06 relaxation of the unit cell, with starts or steps proposed by the learned potential PET-MAD (4 atoms): 19 s on 8 vCPUs (AMD EPYC).", "HSE06 single points, with a search for lower electronic states (240 atoms): 231 s on one H200."]}